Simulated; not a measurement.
{"formula": "Ba2Sn3S8", "space_group": "C2/m", "property": "lattice thermal conductivity", "of": {"temperature_K": 600}, "method": {"name": "the phonons' Boltzmann equation with three-phonon, four-phonon and isotope scattering, and wave-like tunnelling between branches, on forces from r²SCAN+rVV10", "program": "The DFT code, phono3py 4.13 and FourPhonon 1.3, with our own scripts for the force constants", "known_error": "In our test of r²SCAN near 300 K on 7 crystals with such strongly damped phonons, it was typically a factor of 1.4 from the measured value, and mostly too low."}, "notes": ["The crystal is taken as perfectly ordered, and any mixing of its elements on one kind of site, as in a solid solution, would usually lower the conductivity, and greatly if their masses differ widely.", "The conductivity is a mean over directions, for the perfect lattice as it is at 0 K, whether or not that survives to this temperature.", "The force constants were fitted to the forces in 108 randomly displaced supercells, with Born charges found by perturbation theory with r²SCAN.", "The strongest bonds set the cubic forces' share, which says little of a loosely held atom.", "The carriers' medians are weighted by the heat that each mode carries, and that of the free path needn't be the product of the other two. These medians follow whichever modes still carry the heat, so more scattering can raise them.", "Branches are counted from the lowest at each wavevector.", "The phonons' mesh has 630 wavevectors, and a listed mode's share of the heat is that of all its equivalent wavevectors together. The modes nearest Γ also stand for the longer waves that the mesh misses, so their shares, and those of the lowest frequencies, depend on the mesh.", "Tunnelling between branches is in the conductivity, and is left out of the shares of the heat and of the medians.", "An element's sites are numbered in the order in which the structure lists them.", "Wavevectors q are in the reciprocal axes of the conventional cell.", "The values leave out spin–orbit coupling.", "The remaining notes are on the crystal's structure and ground state.", "The gap in r²SCAN+rVV10 is typically 20 to 30% too narrow, by our tests."], "caution": "Some of these results are doubtful; see the notes after them.", "structure": {"cell": {"a": 14.926, "b": 7.628, "c": 6.589, "beta": 108.4}, "sites": [["Ba", "4i", 0.2679, 0, 0.8303], ["Sn", "2a", 0, 0, 0], ["Sn", "4h", 0, 0.2596, 0.5], ["S", "4i", 0.1004, 0, 0.4006], ["S", "4i", 0.386, 0, 0.5208], ["S", "8j", 0.0977, 0.2309, 0.8912]], "relaxed_in": "r²SCAN+rVV10", "starting_structure": "a calculated one from the Alexandria database"}, "values": {"conductivity_W_per_m_K": 1.2, "conductivity_by_axis_W_per_m_K": {"a": 1.1, "b": 1.1, "c": 1.5}, "principal_conductivities_W_per_m_K": [1.1, 1.1, 1.5], "isotopically_pure_conductivity_W_per_m_K": 1.2, "conductivity_in_100_nm_grains_W_per_m_K": 0.98, "conductivity_by_axis_within_one_100_nm_grain_W_per_m_K": {"a": 0.88, "b": 0.9, "c": 1.2}, "frequency_below_which_heat_is_carried_in_100_nm_grains_cm-1": {"50%": 37, "90%": 108}, "percent_of_heat_by_the_lowest_three_branches_in_100_nm_grains": 74, "lattice_thermal_diffusivity_mm2_per_s": 0.82, "isochoric_heat_capacity_MJ_per_m3_K": 1.48, "heat_carriers": {"median_free_path_nm": 20, "median_speed_km_per_s": 2.2, "median_lifetime_ps": 8.5, "percent_of_heat_capacity_that_carries_half_the_heat": 0.57}, "frequency_below_which_heat_is_carried_cm-1": {"50%": 32, "90%": 92}, "percent_of_heat_by_frequency_cm-1": {"0 to 20": 21, "20 to 40": 43, "40 to 60": 18, "60 to 80": 6, "80 to 100": 4, "100 to 120": 2, "120 to 140": 1, "140 to 160": 1, "over 160": 4}, "percent_of_heat_by_branch": {"1": 23, "2": 30, "3": 27, "4": 4, "5": 1, "6": 1, "7 to 39": 14}, "modes_that_carry_the_most_heat": [{"branch": 3, "at": "q = (1/5, 0, −1/9)", "equivalent_wavevectors": 2, "frequency_cm-1": 29, "speed_km_per_s": 4.4, "lifetime_ps": 22, "percent_of_heat": 2.9}, {"branch": 3, "at": "q = (1/5, 0, 0)", "equivalent_wavevectors": 2, "frequency_cm-1": 21, "speed_km_per_s": 4.3, "lifetime_ps": 28, "percent_of_heat": 2.9}, {"branch": 3, "at": "q = (0, 0, 1/9)", "equivalent_wavevectors": 2, "frequency_cm-1": 26, "speed_km_per_s": 4.2, "lifetime_ps": 21, "percent_of_heat": 2.6}, {"branch": 3, "at": "q = (0, 1/7, 1/9)", "equivalent_wavevectors": 4, "frequency_cm-1": 37, "speed_km_per_s": 4.1, "lifetime_ps": 10, "percent_of_heat": 2.2}, {"branch": 2, "at": "q = (0, 1/7, 1/9)", "equivalent_wavevectors": 4, "frequency_cm-1": 17, "speed_km_per_s": 2.6, "lifetime_ps": 26, "percent_of_heat": 2.1}, {"branch": 3, "at": "q = (1/5, 1/7, −1/9)", "equivalent_wavevectors": 4, "frequency_cm-1": 35, "speed_km_per_s": 3.9, "lifetime_ps": 12, "percent_of_heat": 2.1}, {"branch": 3, "at": "q = (0, 1/7, 0)", "equivalent_wavevectors": 2, "frequency_cm-1": 26, "speed_km_per_s": 3.9, "lifetime_ps": 16, "percent_of_heat": 2.0}, {"branch": 1, "at": "q = (1/5, 1/7, 0)", "equivalent_wavevectors": 4, "frequency_cm-1": 16, "speed_km_per_s": 2.6, "lifetime_ps": 22, "percent_of_heat": 1.9}], "heat_capacity_weighted_anharmonic_linewidth_percent_of_frequency": 6.6, "cubic_forces_at_classical_thermal_displacements_percent_of_harmonic": 27, "four_phonon_percent_of_heat_carrying_phonons_scattering": 10, "tunnelling_percent_of_conductivity": 20}, "ground_state": {"method": "r²SCAN+rVV10", "program": "dft", "energy_above_hull_meV_per_atom": 75, "magnetic_order": "none"}, "notes_on_the_results": {"notes": ["The direction of the lowest principal value lies along b.", "The conductivity would be 9% higher without four-phonon scattering, and 1% lower in the relaxation-time approximation.", "Our own correction for the longest sound waves, which phono3py's mesh samples poorly, gives 12% of the conductivity.", "The grains' walls are taken to scatter every phonon. The conductivity in grains includes 0.25 W/(m K) of tunnelling, which was calculated again with the walls' scattering added to the modes' widths. The values by axis within one grain include tunnelling.", "Tunnelling isn't calculated again for the mean values without four-phonon scattering and with one isotope of each element, but is held at 0.24 W/(m K).", "By the fitted force constants, the lowest optical mode at Γ is 60 cm⁻¹, with 46% of its kinetic energy on Ba, 32% on Sn (32% on Sn2) and 22% on S (16% on S3); and the lowest mode of the waves that double the cell, at the zone-boundary point q = (1, 0, 0), is 29 cm⁻¹, moving the atoms mostly along b, with 65% of its kinetic energy on Sn (53% on Sn2 and 12% on Sn1) and 31% on S (13% on S2 and 11% on S1). Under 40 cm⁻¹ the fit can be off by tens of cm⁻¹, and can hide a weak instability. A mode can be low because its atoms are heavy, so these shares needn't show which atom is held most loosely.", "At 600 K its phonons are strongly damped. Heat then also shifts their frequencies, which is left out, and can change the value by a third or more.", "A separate calculation of its harmonic spectrum, by frozen waves, found no imaginary mode at its own wavevectors."]}, "run_times": {"this_property": ["Drawing of randomly displaced supercells: 2 s on 4 vCPUs (AMD EPYC).", "r²SCAN+rVV10 single point, 112 runs: from 6 s (39 atoms, 6 k-points) to 21 s (65 atoms, 2×2×2 k-mesh) on 16 vCPUs (AMD EPYC), summing to 22 min.", "r²SCAN DFPT permittivity and Born charges with their ground state (13 atoms, 72 k-points, further k-points of its own for the field's response): 34 s on 16 vCPUs (AMD EPYC).", "phono3py and FourPhonon, phonon Boltzmann transport with three-phonon scattering and randomly sampled four-phonon processes, after a fit of force constants to given forces (13 atoms, 630 three-phonon q-points): 6.7 min on 16 vCPUs (Intel Xeon).", "Together these used 7.8 vCPU-hours."]}}